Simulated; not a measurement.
{"formula": "AgPuCl6", "space_group": "R-3", "property": "relaxed structure and formation energy", "method": {"name": "r²SCAN+rVV10", "program": "dft", "known_error": "On compounds of Pa to Cm in our tests, with or without rVV10, it missed over 50 measured formation enthalpies by 0.07 to 0.08 eV per atom and 147 volumes by 2.2% on average."}, "notes": ["A learned potential took the relaxation's first steps, and DFT finished it. No distortion of lower symmetry was looked for, except any that an order of spins or orbitals brings, so the crystal may be unstable against one.", "The values with spin–orbit coupling rest on a further run, with no atom moved and the spins started along c. All the others leave it out. With Pa to Cm we haven't tested the coupling's effect on the formation energy against measurement, and it can differ much between functionals and between programs.", "The hull is built from a list of measured and predicted phases of these elements, in the same method. Most of those were relaxed by a learned potential and then loosely by DFT, which in a few left the potential's cell as it was.", "In our tests the cohesive energies of 22 transition metals missed by 0.4 eV per atom on average, and a compound carries its elements' errors in proportion.", "In our tests the cohesive energies of Th to Cm missed by up to 1 eV per atom.", "The density takes Pu's mass number as 244.", "The formation energy is relative to fcc Ag, distorted δ-Pu (not its usual form, antiferromagnetic in r²SCAN+rVV10, unlike the real metal) and Cl₂ molecules.", "Our list of phases has no other structure of this formula, so none was compared.", "A partly filled 5f shell has several states in r²SCAN, and a calculation can end in one that is up to 0.1 eV per atom above the lowest, with another gap and another ranking of the magnetic orders.", "The moments on plutonium are the spins alone, without the orbital moment, which opposes the spin and is usually as large or larger. The real moments on plutonium, and their order, may be quite different, or they may vanish.", "Plutonium has no stable isotope, so this crystal is radioactive.", "r²SCAN+rVV10 can choose the wrong magnetic order, or give one to a crystal that really has none."], "caution": "Some of these results are doubtful; see the notes after them.", "values": {"formation_energy_eV_per_atom": -1.509, "energy_above_hull_meV_per_atom": 51, "cohesive_energy_eV_per_atom": 3.35, "band_gap_eV": 0.45, "gap_is_direct": false, "least_direct_gap_eV": 0.51, "density_g_per_cm3": 4.5, "volume_Å3_per_atom": 26.03, "magnetic_order": "ferromagnetic", "kind_of_order_is_decided_in_this_method": false, "net_moment_μB_per_formula_unit": 3.0, "formation_energy_with_spin_orbit_eV_per_atom": -1.541, "band_gap_with_spin_orbit_eV": 0.5, "dimensions_of_bonding": 3, "is_polar": false, "nearest_neighbours_Å": {"Pu–Cl": 2.53, "Ag–Cl": 2.66}, "neighbours": {"Ag": "6 Cl at 2.66 Å [AgCl₆ octahedron]", "Pu": "6 Cl at 2.53 Å [PuCl₆ octahedron]", "Cl": "1 Pu at 2.53 Å and 1 Ag at 2.66 Å"}, "lowest_mixture_of_other_formulas": [{"formula": "PuCl4", "space_group": "C2/c", "share_of_atoms": 0.625, "formation_energy_eV_per_atom": -2.151, "structure_is_by_analogy": true}, {"formula": "Ag3Cl5", "space_group": "C2/m", "share_of_atoms": 0.333, "formation_energy_eV_per_atom": -0.621, "structure_is_by_analogy": true}, {"formula": "Cl2", "space_group": "Cmce", "share_of_atoms": 0.042, "formation_energy_eV_per_atom": -0.207, "structure_is_from": "the Materials Project"}], "energy_above_that_mixture_meV_per_atom": 51}, "structure": {"cell": {"a": 6.361, "c": 17.827}, "sites": [["Ag", "3a", 0, 0, 0], ["Pu", "3b", 0, 0, 0.5], ["Cl", "18f", -0.0077, 0.3204, 0.582]], "relaxed_in": "r²SCAN+rVV10", "before_relaxation": {"source": "a calculated one from the Open Quantum Materials Database", "space_group": "R-3", "cell": {"a": 6.606, "c": 17.936}, "sites": [["Ag", "3a", 0, 0, 0], ["Pu", "3b", 0, 0, 0.5], ["Cl", "18f", 0.0127, 0.3204, 0.5817]]}}, "notes_on_the_results": {"notes": ["Another state ties with parallel spins, which are shown by convention.", "The lowest orders that were compared lie within 1 meV per magnetic atom of each other, so in this method the crystal would order only below about 10 K, if at all, unless other pairs of spins couple more strongly.", "Through its 6 Cl, Ag shares corners with 6 Pu. Through its 6 Cl, Pu shares corners with 6 Ag.", "The magnetic order is undecided, since the lowest states are too close to rank with confidence.", "The gap depends on the order: in r²SCAN+rVV10 and on the same k-points, another state, with opposed spins and no net moment, has a gap that is 0.12 eV wider.", "The band gap is indirect, from the zone-boundary point k = (0, 0.5, 1) to the zone-boundary point k = (0, 0, 1.5). Both edges of the gap belong to the majority spin. The least direct gap within one spin lies at the zone-boundary point k = (0, 0.5, 1). r²SCAN puts the filled 5f levels of plutonium too high and the empty ones too low, so the real gap may be much wider than r²SCAN's, as it was by 1.5 to 2 eV in our tests of three dioxides. Here k is in the reciprocal axes of the conventional cell.", "Spin–orbit coupling changes the gap by at most a third, and on average narrows the direct gaps by under a third of the least one, so the bands are taken not to be inverted by it."]}, "run_times": {"relaxation_and_ground_state": ["The learned potential PET-OMat, first guess at the structure, which DFT may not use (8 atoms): 11 s on 4 vCPUs (AMD EPYC).", "r²SCAN+rVV10 single point, 3 runs (spin-polarised): from 45 s (8 atoms, 4×4×4 k-mesh, light settings) to 97 s (16 atoms, 32 k-points, light settings) on 4 vCPUs (Intel Xeon), summing to 3.9 min.", "r²SCAN+rVV10 single point, 4 runs (spin-polarised): from 34 s (16 atoms, 32 k-points, light settings) to 6.1 min (16 atoms, 108 k-points) on 16 vCPUs, summing to 8.2 min.", "r²SCAN+rVV10 relaxation (8 atoms, 98 k-points, spin-polarised, 8 steps): 2.7 min on 16 vCPUs (Intel Xeon).", "r²SCAN+rVV10 single point with band energies, 2 runs (8 atoms, 6×6×6 k-mesh, spin-polarised): 36 s (bands at 10 k-points) and 39 s (bands at 112 k-points) on 16 vCPUs (AMD EPYC).", "r²SCAN+rVV10 single point with band energies (8 atoms, 4×4×4 k-mesh, bands at 10 k-points, spin-polarised): 68 s on 4 vCPUs (AMD EPYC).", "r²SCAN+rVV10+SOC single point with band energies, 2 runs (8 atoms, 4×4×4 k-mesh): 59 s (bands at 10 k-points) and 2.1 min (with a search for the band edges over many further k-points) on 16 vCPUs (AMD EPYC).", "Together these used 4.4 vCPU-hours."]}}